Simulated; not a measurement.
{"step": "HCl* → Cl* + H*", "covered_by": "Cl*, 14 in the cell, or 8.9 a nm²", "face": "IrSi(011)", "about": "Part of a network of reactions for the thermal atomic layer deposition of IrSi on itself. The slab was cut from the crystal at rev-vdW-DF2's lattice (a = 5.556, b = 3.295, c = 6.265 Å), and is 7.4 Å thick, with its lowest 50% of atoms held and Si outermost. In rev-vdW-DF2 it had the lowest surface energy, by only 1 to 3%, of 38 endings of 9 low-index faces that aren't polar, each in its smallest cell, at chemical potentials midway between those of the film's equilibria with its two neighbouring solids. In rev-vdW-DF2's tests of this slab with Cl, CO and an adatom, a finer k-mesh than the energies' moved an energy of adsorption by up to 0.03 eV (1.6%), and more held layers by 0.07 eV (4.1%), where the percentages are of those energies' mean size.", "method": "Plane-wave PAW DFT in our DFT code. rev-vdW-DF2 made the structures and vibrations, from starts that learned potentials proposed, and r²SCAN+rVV10, optB88-vdW and RPBE are single points on those structures. optB88-vdW is close kin to rev-vdW-DF2, so their agreement shows little. RPBE has no dispersion, so it binds large fragments too weakly, to the slab and to each other. A star marks what is adsorbed. Energies are electronic, with no zero-point energy unless they say so. PET-MAD ran with D3 dispersion. The slab is Ir48Si48, with its lowest 48 atoms held, in a cell of 1.57 nm² by 22.5 Å, with a dipole correction. Its k-mesh is 2×2 shifted for structures and 2×2 shifted for energies, which are extrapolated from a Gaussian smearing of 0.2 eV. Each energy had a search for lower electronic states. rev-vdW-DF2's also tested for a magnet, and the other methods have spin only where it found one. In a bond or a structure the slab's atoms are marked (s) and the layer's (l), and z is from the slab's highest atom under the layer alone. Atoms count as bonded within 1.22 times the sum of their covalent radii plus 0.1 Å, and hollows of different stacking aren't told apart. Wavenumbers are with the slab held still, so by the reduced mass the stretch of a bond to one of its atoms is too low, by up to about half where that atom is much the lighter. The layer is held still too, so the stretch of a heavy atom's bond to one of its light atoms can be several times too low. The layer's copies are spectators, and whatever the equation names is added to them. Every structure has that same count, which stay whole on the slab but are arranged anew, and its energy is taken against the layer alone, as its own search arranged it, which needn't be the lowest way. What is added can squeeze the spectators into the rest of a small cell, which can cost more than on a wide face at this coverage. Only a metal atom that is added, bare or in a complex, may bond to spectators, and not if one of its ligands is their like. Any other bond to one counts as another species, and so as another step. Whether such a layer would form, or last at a process's temperature, isn't tested here. Each reactant and product is at its lowest found, in a cell of its own with the whole layer.", "the_layer_alone_in_rev-vdW-DF2": {"copies_by_their_bonds": {"Cl to 1 Si": 8, "Cl to 2 Ir": 6}}, "search": "The learned potential PET-MAD began 18 scans and 40 guesses with the bonds half made, tried tops in 80 further arrangements of the spectators, and refined the lowest. DFT tried 1 of its lowest paths, and a lower one may exist. Moves between sites, of the spectators too, are taken to be faster than the step.", "known_errors": ["Against 15 barriers of small molecules on Ru, Rh, Ir and NiAl, derived from measurements (three are those of functionals that match molecular beams, one of them RPBE), the mean absolute error was 0.41 eV (46% of the mean size) in rev-vdW-DF2, 0.50 (55%) in r²SCAN+rVV10, 0.35 (39%) in optB88-vdW and 0.16 (18%) in RPBE. On average rev-vdW-DF2 put the 7 from the gas 0.56 eV (77%) too low, the 5 splittings on the surface 0.29 eV (31%) too low and the 3 recombinations 0.28 eV (22%) too high. In rev-vdW-DF2, 29 differences between them of over 0.2 eV (0.87 on average) were 58% off, and 86% had the right sign. So rev-vdW-DF2 missed our pass mark (0.2 eV and 25%, with differences under 50% off and 85% right in sign). RPBE met it. Trends between faces are barely tested. No measured case had a halogen, a precursor or a large ligand, or was on Mo or a silicide.", "That check is of clean faces. Among spectators only two values were checked, water's binding among O on Ru and CO's barrier to burning among O on Rh (with 0.44 of a layer, against the measured 0.5), and the mean absolute error was 0.18 eV (20% of the mean size) in rev-vdW-DF2, 0.33 (37%) in r²SCAN+rVV10, 0.18 (21%) in optB88-vdW and 0.27 (30%) in RPBE. These are too few for a pass.", "A lower arrangement may exist. A fragment that is no step's reactant has seldom had such a start.", "Of 161 random states and tops on covered faces, a search twice as long from another seed found one lower by over 0.1 eV for 29 (18%), by 1.12 eV at most, and only a higher one for 25. It found one for 1 of the 2 that had none.", "In 14 random cases with no spin in the narrower cells, VASP's r²SCAN+rVV10 gave the saddles' heights over their two ends within 0.008 eV of this program's on average (1.0% of their mean size), and 0.04 eV at worst."], "outcome": "The top is a saddle that was converged on DFT's forces, with a negative curvature along its mode. DFT relaxations from its two sides gave the structures before and after it. Those could stop at 0.05 eV/Å, so either may be a shelf and no true minimum.", "top_above_the_reactants_eV": {"covered": {"rev-vdW-DF2": 0.16, "r²SCAN+rVV10": 0.03, "optB88-vdW": 0.32, "RPBE": 0.88, "range": "0.85 eV, 245% of their mean size (0.29 eV without RPBE)"}, "clean": {"rev-vdW-DF2": 0.08, "r²SCAN+rVV10": 0.08, "optB88-vdW": 0.11, "RPBE": 0.23}}, "top_above_the_free_molecule_eV": {"covered": {"rev-vdW-DF2": -0.02, "r²SCAN+rVV10": -0.16, "optB88-vdW": 0.08, "RPBE": 0.93, "range": "1.09 eV, 366% of their mean size (0.24 eV without RPBE)", "signs": "differ"}, "clean": {"rev-vdW-DF2": -0.26, "r²SCAN+rVV10": -0.31, "optB88-vdW": -0.26, "RPBE": 0.22}}, "top_above_the_products_eV": {"covered": {"rev-vdW-DF2": 0.92, "r²SCAN+rVV10": 1.03, "optB88-vdW": 0.93, "RPBE": 0.85, "range": "0.18 eV, 19% of their mean size (0.11 eV without RPBE)"}, "clean": {"rev-vdW-DF2": 1.47, "r²SCAN+rVV10": 1.75, "optB88-vdW": 1.43, "RPBE": 1.55}}, "reaction_energy_eV": {"covered": {"rev-vdW-DF2": -0.76, "r²SCAN+rVV10": -1.0, "optB88-vdW": -0.62, "RPBE": 0.03, "range": "1.03 eV, 171% of their mean size (0.38 eV without RPBE)", "signs": "too near zero to tell"}, "clean": {"rev-vdW-DF2": -1.39, "r²SCAN+rVV10": -1.67, "optB88-vdW": -1.33, "RPBE": -1.32}}, "rise_of_the_top_from_the_clean_face_eV": {"rev-vdW-DF2": 0.24, "r²SCAN+rVV10": 0.15, "optB88-vdW": 0.34, "RPBE": 0.71, "range": "0.56 eV, 156% of their mean size (0.19 eV without RPBE)", "signs": "agree"}, "rates": {"about": "By transition-state theory, at kT/h over the highest in free energy of the top and the two sides, with no tunnelling, diffusion or count of equivalent paths. Where two fragments meet, a constant is per site, and is to be multiplied by both coverages. The adsorbate's atoms vibrate harmonically on a rigid slab, with imaginary modes and those under 50 cm⁻¹ raised to that, which understates the entropy of what is loosely bound. They leave out the layer's own vibrations and the entropy of its arrangements.", "°C": [200, 300, 400], "forward": {"rev-vdW-DF2_zero_point_change_to_the_top_eV": -0.07, "rev-vdW-DF2_prefactor_over_the_top_at_300_°C_per_s": "9.2e+10", "log10_rate_constant_per_s": {"rev-vdW-DF2": [10.0, 10.1, 10.2], "r²SCAN+rVV10": [11.4, 11.3, 11.2], "optB88-vdW": [8.3, 8.8, 9.1], "RPBE": [2.3, 3.8, 4.8], "range": [9.1, 7.5, 6.4], "range_without_RPBE": [3.1, 2.5, 2.1]}}, "backward": {"rev-vdW-DF2_zero_point_change_to_the_top_eV": -0.1, "rev-vdW-DF2_prefactor_over_the_top_at_300_°C_per_s": "8.0e+12", "log10_rate_constant_per_s": {"rev-vdW-DF2": [4.1, 5.7, 6.8], "r²SCAN+rVV10": [2.9, 4.7, 6.0], "optB88-vdW": [4.0, 5.6, 6.7], "RPBE": [4.9, 6.3, 7.3], "range": [2.0, 1.6, 1.3], "range_without_RPBE": [1.2, 1.0, 0.8]}}, "from_the_gas": {"about": "Of an ideal gas that is trapped at every collision, and then either leaves or takes this step, on 15 sites a nm². It assumes a free way to where the path begins, which may be a ready hole in the layer, so the real chance may be orders of magnitude lower.", "collisions_per_site_and_s_at_10_Pa": [13000.0, 12000.0, 11000.0], "log10_chance_per_collision_if_the_way_in_is_free": {"rev-vdW-DF2": [-2.2, -2.3, -2.3], "r²SCAN+rVV10": [-0.8, -1.1, -1.2], "optB88-vdW": [-3.3, -3.2, -3.0], "RPBE": [-12.3, -10.6, -9.4], "range": [11.5, 9.5, 8.2], "range_without_RPBE": [2.5, 2.1, 1.8]}}}, "in_rev-vdW-DF2": {"apart": {"HCl*": "it lies clear of the slab", "Cl*": "Cl to 1 Si", "H*": "H to 1 Ir"}, "along_the_path": {"before": {"eV_against_the_top_on_the_structures_mesh": -0.05, "parting_Cl1–H2_Å": 1.31, "bonded": "Cl to 1 Ir"}, "top": {"eV_against_the_top_on_the_structures_mesh": 0.0, "parting_Cl1–H2_Å": 1.5, "bonded": "Cl to 1 Ir; H to 1 Ir"}, "after": {"eV_against_the_top_on_the_structures_mesh": -0.07, "parting_Cl1–H2_Å": 2.11, "bonded": "Cl to 1 Ir; H to 1 Ir"}}, "at_the_top": {"bonds_to_the_slab_Å": {"Cl1–Ir(s)": [2.59], "H2–Ir(s)": [1.92]}, "own_bonds_Å": {"Cl1–H2": 1.5}, "bader_charge_e": -0.1, "bader_charges_e": {"Cl1": -0.32, "H2": 0.22}, "work_function_eV": {"the_layer_alone": 5.97, "with_it": 5.99}, "wavenumbers_cm-1": "190i 99 187 339 610 980", "to_the_nearest_spectators_Å": ["Cl1–Cl(l) 3.23", "Cl1–Cl(l) 3.23", "Cl1–Cl(l) 3.30"], "structure_Å": "Cl1 0.00 0.00 1.54; H2 1.14 -0.26 0.60; Ir(s) -0.84 0.67 -0.82; Ir(s) 1.78 -0.45 -1.21; Cl(l) -3.19 0.15 2.03; Cl(l) 1.54 -2.81 1.95; Cl(l) -0.93 3.12 2.06"}}, "doubts": ["The barrier to getting through the layer from the gas has no estimate here, and may be what limits this step."], "run_times": ["a search for a fragment's layers with the learned potential PET-MAD (120 atoms): 4,595 s on 16 vCPUs (AMD EPYC).", "anneals by molecular dynamics, and relaxations with a learned potential, and not DFT (110 atoms): 106 s on one shared H100.", "relaxations with a learned potential, and not DFT (110 atoms): 1 s on one shared H100.", "rev-vdW-DF2 relaxation of a slab in our DFT code, 4 runs (110 atoms): 137 to 169 s each on 16 vCPUs (AMD EPYC).", "rev-vdW-DF2 single point on a slab in our DFT code, with a search for lower electronic states, 3 runs (110 to 112 atoms): 52 to 354 s each on 16 vCPUs (AMD EPYC, Intel Xeon).", "a search for a fragment's poses with the learned potential PET-MAD (98 atoms): 233 s on 16 vCPUs (Intel Xeon).", "a search for a step's saddles with the learned potential PET-MAD, 2 runs (98 to 112 atoms): 788 to 1,169 s each on 16 vCPUs (AMD EPYC, Intel Xeon).", "a search for a fragment's poses among spectators with the learned potential PET-MAD (112 atoms): 273 s on 16 vCPUs (AMD EPYC).", "rev-vdW-DF2 search for a saddle and its ends in our DFT code, with the learned potential PET-MAD choosing the steps (112 atoms): 444 s on 16 vCPUs (AMD EPYC).", "r²SCAN+rVV10 single point on a slab in our DFT code, with a search for lower electronic states, 2 runs (110 to 112 atoms): 183 to 192 s each on 16 vCPUs (AMD EPYC).", "optB88-vdW single point on a slab in our DFT code, with a search for lower electronic states, 2 runs (110 to 112 atoms): 52 to 58 s each on 16 vCPUs (AMD EPYC, Intel Xeon).", "RPBE single point on a slab in our DFT code, with a search for lower electronic states, 2 runs (110 to 112 atoms): 27 to 57 s each on 16 vCPUs (AMD EPYC, Intel Xeon).", "rev-vdW-DF2 force constants of an adsorbate by finite differences in our DFT code (112 atoms): 451 s on 16 vCPUs (Intel Xeon)."]}